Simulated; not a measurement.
{"formula": "Li2Ca3Br8", "space_group": "Cmce", "property": "relaxed structure and formation energy", "method": {"name": "r²SCAN+rVV10", "program": "dft"}, "notes": ["A learned potential took the relaxation's first steps, and DFT finished it. No distortion of lower symmetry was looked for, except any that an order of spins or orbitals brings, so the crystal may be unstable against one.", "The hull is built from a list of measured and predicted phases of these elements, in the same method. Most of those were relaxed by a learned potential and then loosely by DFT, which in a few left the potential's cell as it was.", "A label such as Ca1 counts that element's sites, in the structure's order.", "The formation energy is relative to bcc Li, fcc Ca and solid Br₂.", "Our list of phases has no other structure of this formula, so none was compared.", "The gap of a halide in r²SCAN+rVV10 is typically 25 to 35% too narrow, by our tests."], "structure": {"cell": {"a": 8.433, "b": 15.928, "c": 11.56}, "sites": [["Li", "8f", 0, 0.1189, 0.3931], ["Ca", "4a", 0, 0, 0], ["Ca", "8e", 0.25, 0.3545, 0.25], ["Br", "8f", 0, 0.0138, 0.7486], ["Br", "8f", 0, 0.2356, 0.2458], ["Br", "16g", 0.2441, 0.1255, 0.9964]], "relaxed_in": "r²SCAN+rVV10", "before_relaxation": {"source": "a calculated one from the Alexandria database", "space_group": "Cmce", "cell": {"a": 8.555, "b": 16.3, "c": 11.864}, "sites": [["Li", "8f", 0, 0.1206, 0.3931], ["Ca", "4a", 0, 0, 0], ["Ca", "8e", 0.25, 0.3571, 0.25], ["Br", "8f", 0, 0.0125, 0.7519], ["Br", "8f", 0, 0.2397, 0.2512], ["Br", "16g", 0.2464, 0.1228, 0.9928]]}}, "values": {"formation_energy_eV_per_atom": -2.104, "energy_above_hull_meV_per_atom": 21, "cohesive_energy_eV_per_atom": 3.78, "band_gap_eV": 5.08, "gap_is_direct": true, "least_direct_gap_eV": 5.08, "density_g_per_cm3": 3.31, "volume_Å3_per_atom": 29.86, "magnetic_order": "none", "dimensions_of_bonding": 3, "is_polar": false, "nearest_neighbours_Å": {"Li–Br": 2.51, "Ca–Br": 2.83}, "neighbours": {"Li": "4 Br (2 at 2.51, 1 at 2.52 and 1 at 2.67 Å) [LiBr₄ tetrahedron, angles 100 to 119°]", "Ca1": "6 Br (4 at 2.87 and 2 at 2.91 Å) [CaBr₆ octahedron, angles 86 to 94°]", "Ca2": "6 Br (2 at 2.83, 2 at 2.87 and 2 at 2.97 Å) [CaBr₆ octahedron, angles 85 to 96°]", "Br1": "1 Li at 2.67 Å and 3 Ca (1 at 2.91 and 2 at 2.97 Å)", "Br2": "1 Li at 2.52 Å and 2 Ca at 2.83 Å", "Br3": "1 Li at 2.51 Å and 2 Ca at 2.87 Å"}, "lowest_mixture_of_other_formulas": [{"formula": "CaBr2", "space_group": "R-3m", "share_of_atoms": 0.692, "formation_energy_eV_per_atom": -2.298, "structure_is_from": "Alexandria"}, {"formula": "LiBr", "space_group": "Fm-3m", "share_of_atoms": 0.308, "formation_energy_eV_per_atom": -1.736, "structure_is_from": "the Materials Project"}], "energy_above_that_mixture_meV_per_atom": 21}, "notes_on_the_results": {"notes": ["Through its 4 Br, Li shares corners with 9 Ca. Through its 6 Br, each Ca shares edges with 4 Ca, and corners with 6 Li.", "The CaBr₂ in the mixture lies 7 meV per atom below a measured form, which is in space group Pnnm (COD 4031227).", "No moments survive from a start with parallel spins.", "The band gap is direct, at Γ."], "on_the_method": {"known_error": "On compounds with a large volume per atom in our tests, it missed measured formation enthalpies by 0.06 eV per atom and volumes by 1.7% on average. Its competing phases and elements may have used any of our builds. Put on one zero, their energies agreed within 0.13 meV per atom in nine of ten, but about one magnetic run in fifty ended in another state."}}, "run_times": {"relaxation_and_ground_state": ["The learned potential PET-MAD, first guess at the structure, which DFT may not use (26 atoms): 14 s on 4 vCPUs (AMD EPYC).", "r²SCAN+rVV10 single point, 2 runs (26 atoms): 12 s (18 k-points, spin-polarised) and 15 s (72 k-points) on 16 vCPUs (Intel Xeon).", "r²SCAN+rVV10 relaxation (26 atoms, 18 k-points, 5 steps): 20 s on 16 vCPUs (Intel Xeon).", "r²SCAN+rVV10 single point with band energies, 2 runs (26 atoms, 18 k-points): 18 s (bands at 8 k-points) and 23 s (bands at 39 k-points) on 16 vCPUs (Intel Xeon).", "Together these used 24 vCPU-minutes."]}}